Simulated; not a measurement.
{"formula": "Sc2(SeO3)3·3H2O", "space_group": "R3c", "property": "band gap", "method": {"name": "HSE06, without phonons or spin–orbit coupling, but for the values that name the coupling", "program": "dft"}, "notes": ["Coordinates of k are in the reciprocal axes of the conventional cell."], "structure": {"cell": {"a": 9.664, "c": 20.813}, "sites": [["Sc", "6a", 0, 0, 0], ["Sc", "6a", 0, 0, 0.2358], ["H", "18b", 0.0307, 0.4457, 0.1075], ["H", "18b", 0.1199, 0.2038, 0.3912], ["Se", "18b", 0.1636, 0.3871, 0.2835], ["O", "18b", 0.0641, 0.1955, 0.4311], ["O", "18b", 0.05, 0.2058, 0.7898], ["O", "18b", 0.1845, 0.4694, 0.7187], ["O", "18b", 0.182, 0.4759, 0.8446]], "relaxed_in": "r²SCAN", "starting_structure": "a measured one from the Crystallography Open Database"}, "values": {"band_gap_eV": 6.31, "gap_type": "direct", "valence_top_at": "zone-boundary point k = (0, 0.5, 1)", "conduction_bottom_at": "zone-boundary point k = (0, 0.5, 1)", "least_direct_gap_eV": 6.31, "band_gap_with_spin_orbit_eV": 6.3}, "ground_state": {"method": "r²SCAN", "program": "dft", "energy_above_hull_meV_per_atom": 0, "band_gap_eV": 5.07, "magnetic_order": "none"}, "notes_on_the_results": {"notes": ["The valence bands are as high at Γ, to within 0.01 eV.", "The conduction bands are as low at a point near k = (0.03, 0, 1.07), to within 0.01 eV.", "The gap with spin–orbit coupling is HSE06's, less the 0.01 eV that the coupling takes from the gap in r²SCAN on this structure."], "on_the_method": {"known_error": "In our tests on 19 crystals other than halides to which it gave over 6 eV, HSE06 missed the measured gap, mostly an edge of absorption, by 0.65 eV on average, and was usually too narrow."}}, "run_times": {"this_property": ["HSE06 single point with band energies (46 atoms, 16 k-points, bands at 3 k-points): 79 s on 16 vCPUs (AMD EPYC).", "r²SCAN+SOC single point with band energies (46 atoms, 3×3×3 k-mesh, with a search for the band edges over many further k-points): 2.1 min on 16 vCPUs (AMD EPYC).", "Together these used 54 vCPU-minutes.", "Of these, the runs added for a study of the band edges with spin–orbit coupling (methods run: r²SCAN+SOC) used 33 vCPU-minutes.", "A calculation may also rest on runs that weren't added for it."]}}